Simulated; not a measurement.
{"formula": "Cs3AgMn2Br9", "space_group": "P-3m1", "property": "magnetic ground state among collinear orders", "method": {"name": "r²SCAN+U+rVV10 (U = 1.7 eV on Mn)", "program": "dft", "known_error": "On oxides and halides with a U in our tests, it told rightly whether a magnet has a net moment or is an antiferromagnet in 158 of 184, missed measured ordered moments by 0.3 μB on average, and gave an order to 10 of 11 that really have none. Its competing phases and elements may have used any of our builds. Put on one zero, their energies agreed within 0.13 meV per atom in nine of ten, but about one magnetic run in fifty ended in another state."}, "notes": ["The moments are spins alone, and a site's is that within a sphere whose radius is about 0.4 of its atom's shortest bond.", "A label such as Br2 counts that element's sites, in the structure's order.", "The polarisation is averaged over about 0.1 eV."], "caution": "Some of these results are doubtful; see the notes after them.", "structure": {"cell": {"a": 7.582, "c": 9.299}, "sites": [["Cs", "1a", 0, 0, 0], ["Cs", "2d", "1/3", "2/3", 0.3368], ["Ag", "1b", 0, 0, 0.5], ["Mn", "2d", "1/3", "2/3", 0.8319], ["Br", "3e", 0.5, 0, 0], ["Br", "6i", 0.1701, 0.8299, 0.6727]], "relaxed_in": "r²SCAN+U+rVV10 (U = 1.7 eV on Mn)", "starting_structure": "a calculated one from the Alexandria database"}, "values": {"magnetic_order": "ferromagnetic", "kind_of_order_is_decided_in_this_method": true, "net_moment_μB_per_formula_unit": 9.0, "magnetisation_T": 0.23, "site_moments_μB": {"Ag": -0.15, "Mn": 4.41, "Br2": -0.04}, "spin_polarisation_at_fermi_level_percent": 100, "whole_band_gap_of_the_insulating_spin_eV": 3.77, "list_of_orders": [{"order": "parallel spins", "energy_meV_per_magnetic_atom": 0}, {"order": "spins opposed in all of the Mn–Mn pairs at 5.38 Å and none at 7.57 Å", "energy_meV_per_magnetic_atom": 41}, {"order": "spins opposed in none of the Mn–Mn pairs at 5.38 Å and all at 7.57 Å", "energy_meV_per_magnetic_atom": 61}, {"order": "spins opposed in 1/3 of the Mn–Mn pairs at 5.38 Å and 2/3 at 7.57 Å", "energy_meV_per_magnetic_atom": 75}]}, "ground_state": {"method": "r²SCAN+U+rVV10", "program": "dft", "energy_above_hull_meV_per_atom": 19}, "notes_on_the_results": {"notes": ["By their coarse meshes of k-points, the list's energies can be several meV off.", "The pairs that Br bridges at over 140° are Ag–Br–Mn at 5.36 Å (179°), all opposed; and Mn–Br–Mn at 5.38 Å (180°), all parallel.", "This is the lowest state found from 11 collinear starts. The list's distances and energies, per Mn, are from rougher runs with fewer k-points, on the structure relaxed from parallel spins. With the two compared states relaxed and with the full k-points, the best other state lies 35 meV per Mn higher. The list leaves out further states, from +76 up.", "The electrons with a U may settle in several states, and this is the lowest that a search found in this cell.", "The ground state's Fermi level lies about 0.5 eV below a gap of about 1.8 eV, with 1 hole between them for every 15 atoms. It is a half-metal, with its gap in the minority spin.", "The crystal comes out as a metal with its U, which suits insulators: a U favours moments, and an order of charges or orbitals that would open a gap can be missed."]}}